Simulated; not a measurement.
{"formula": "CdGeP2", "space_group": "I-42d", "property": "point defect", "of": {"defect": "Mn on Ge's site"}, "method": {"name": "HSE06 supercell at one k-point, with the atoms held where r²SCAN left them after a search in PBEsol, and corrected for its size", "program": "VASP 6.6.1, with our DFT code for the band gap and the permittivities, and pydefect 0.10.1 for the correction", "known_error": "Twelve levels of V to Ni in five semiconductors, none an oxide or halide, lay 0.2 eV too near the valence band on average and up to 0.75."}, "notes": ["Charges from +3 to −3 were calculated, in a supercell of 48 atoms whose images lie 10.6 Å apart. There, at one mean-value k-point, away from Γ, VASP relaxed 33 defect structures with PBEsol, and then, with r²SCAN, the best at each charge that the defect held. A relaxation stops, often at its first step in the second functional, once it is predicted to gain under 4 meV more in the first or 8 meV in the second, and that gain is counted. One that runs out of steps may have up to 50 meV left. The size correction (after Kumagai and Oba) uses a static permittivity of 13.2 to 13.3 by axis.", "Where Mn has a partly filled d or f shell, its levels are less sure, since its structures and spins are r²SCAN's, and a hybrid too can misplace such a shell.", "Only the nearest neighbours are listed, so longer bonds may be left out.", "The remaining notes are on the crystal's structure and ground state.", "The gap in r²SCAN is typically 20 to 30% too narrow, by our tests."], "values": {"host_band_gap_eV": 1.67, "stable_charges": [0, -1, -2], "transition_levels": [{"charges": "0/-1", "above_valence_band_eV": 0.39, "below_conduction_band_eV": 1.28}, {"charges": "-1/-2", "above_valence_band_eV": 0.88, "below_conduction_band_eV": 0.79}]}, "structure": {"cell": {"a": 5.76, "c": 10.828}, "sites": [["Cd", "4a", 0, 0, 0], ["Ge", "4b", 0, 0, 0.5], ["P", "8d", 0.2834, 0.25, 0.125]], "relaxed_in": "r²SCAN", "starting_structure": "a measured one from the Crystallography Open Database"}, "ground_state": {"method": "r²SCAN", "program": "our DFT code", "energy_above_hull_meV_per_atom": 0, "magnetic_order": "none"}, "notes_on_the_results": {"notes": ["VASP then ran HSE06 on four of the defect's structures and on the perfect cell, with the atoms held. Those are the states that were stable in r²SCAN or might become so, and the hybrid hasn't tested any other charge. The valence-band top is the perfect cell's highest level, moved by r²SCAN's step from its k-point to the true top, and the gap of 1.7 eV is HSE06's by our DFT code.", "As the Fermi level rises through the gap, the defect's charge goes from 0 to −1, then −2. (0/−1) lies 0.39 eV above the valence-band top and 1.28 eV below the conduction-band bottom. (−1/−2) lies 0.88 eV above the valence-band top and 0.79 eV below the conduction-band bottom. No positive state was found to be stable in the gap (though the crossing (+1/0) lies only 0.06 eV inside the valence band).", "Counting from the valence-band top, the study from r²SCAN's energies, in the same gap, has (+1/0) at 0.24 eV; (0/−1) at 0.66 eV; (−1/−2) at 1.06 eV.", "At a charge of 0, with three unpaired electrons and 83% of the atoms' spin on one Mn, it has 4 P at 2.31 Å, where Ge had 4 P at 2.34 Å. At a charge of −1, with four unpaired electrons and 90% of the atoms' spin on one Mn, it has 4 P at 2.35 Å, where Ge had 4 P at 2.34 Å. At a charge of −2, with five unpaired electrons and 95% of the atoms' spin on one Mn, it has 4 P at 2.37 Å, where Ge had 4 P at 2.34 Å."]}, "run_times": {"this_property": ["Our DFT code, r²SCAN single point (8 atoms, 75 k-points): 7 s on 4 vCPUs (Intel Xeon).", "Our DFT code, HSE06 single point with band energies (8 atoms, 75 k-points, bands at 3 k-points): 31 s on 16 vCPUs (AMD EPYC).", "Our DFT code, r²SCAN single point with band energies (8 atoms, 5×5×5 k-mesh, bands at 4 k-points): 11 s on 4 vCPUs (Intel Xeon).", "Our DFT code, r²SCAN DFPT Γ-point phonons, permittivity and Born charges with their ground state (8 atoms, 147 k-points, 256-point k-mesh for the field's response in a reduced basis): 2.2 min on 16 vCPUs (AMD EPYC).", "Our DFT code, r²SCAN DFPT permittivity and Born charges with their ground state (8 atoms, 600 k-points, 1,152-point non-uniform k-mesh for the field's response in a reduced basis): 15 min on 16 vCPUs (Intel Xeon).", "pydefect, finite-size charge corrections, 40 runs: 1 to 4 s each on 4 vCPUs, summing to 88 s.", "Its runs, timed or not, include those on the perfect crystal, and the semilocal search for the defect's structures."]}}